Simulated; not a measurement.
{"step": "SiH3CH3* → SiH2CH3* + H*", "covered_by": "Si*, 25 in the cell, or 15.8 a nm²", "face": "PtSi(011)", "about": "Part of a network of reactions for the thermal atomic layer deposition of PtSi on itself. The slab was cut from the crystal at rev-vdW-DF2's lattice (a = 5.657, b = 3.626, c = 5.967 Å), and is 8.2 Å thick, with its lowest 50% of atoms held and Si outermost. In rev-vdW-DF2 it had the lowest surface energy of 37 endings of 9 low-index faces that aren't polar, each in its smallest cell, at chemical potentials midway between those of the film's equilibria with its two neighbouring solids. In rev-vdW-DF2's tests of this slab with Cl, CO and an adatom, a finer k-mesh than the energies' moved an energy of adsorption by up to 0.02 eV (1.4%), and more held layers by 0.11 eV (9.7%), where the percentages are of those energies' mean size.", "method": "Plane-wave PAW DFT in our DFT code. rev-vdW-DF2 made the structures and vibrations, from starts that learned potentials proposed, and r²SCAN+rVV10, optB88-vdW and RPBE are single points on those structures. optB88-vdW is close kin to rev-vdW-DF2, so their agreement shows little. RPBE has no dispersion, so it binds large fragments too weakly, to the slab and to each other. A star marks what is adsorbed. Energies are electronic, with no zero-point energy unless they say so. PET-MAD ran with D3 dispersion. The slab is Pt48Si48, with its lowest 48 atoms held, in a cell of 1.58 nm² by 27.5 Å, with a dipole correction. Its k-mesh is 2×2 shifted for structures and 2×2 shifted for energies, which are extrapolated from a Gaussian smearing of 0.2 eV. Each energy had a search for lower electronic states. rev-vdW-DF2's also tested for a magnet, and the other methods have spin only where it found one. In a bond or a structure the slab's atoms are marked (s) and the layer's (l), and z is from the slab's highest atom under the layer alone. Atoms count as bonded within 1.22 times the sum of their covalent radii plus 0.1 Å, and hollows of different stacking aren't told apart. Wavenumbers are with the slab held still, so by the reduced mass the stretch of a bond to one of its atoms is too low, by up to about half where that atom is much the lighter. The layer is held still too, so the stretch of a heavy atom's bond to one of its light atoms can be several times too low. The layer serves as the surface. Its atoms stay near their places in the lowest arrangement found in which all touch the slab, and none of the slab's moves by over about 1.8 Å. Each energy is taken against that layer alone. Whatever the equation names is added to the whole layer. Whether such a layer would form, or last at a process's temperature, isn't tested here. Each reactant and product is at its lowest found, in a cell of its own with the whole layer. But SiH3CH3* was sought by landing the free molecule, so a lower form may lie behind a barrier. A path may pass through such a form, and the values still count from the given one.", "the_layer_alone_in_rev-vdW-DF2": {"copies_by_their_bonds": {"Si to 1 Pt and 1 Si": 13, "Si to 1 Si": 7, "Si to 1 Pt and 2 Si": 2, "Si to 2 Pt and 1 Si": 2, "no bond to the slab": 1}, "contacts_of_bonding_length_between_copies": {"Si–Si": 39}, "it_rebuilds_the_face": "It moves atoms of the slab by up to about 0.8 Å."}, "search": "The learned potential PET-MAD began 18 scans and 40 guesses with the bonds half made, and refined the lowest. DFT tried 3 of its lowest paths, and a lower one may exist. Moves between sites are taken to be faster than the step.", "known_errors": ["Against 15 barriers of small molecules on Ru, Rh, Ir and NiAl, derived from measurements (three are those of functionals that match molecular beams, one of them RPBE), the mean absolute error was 0.41 eV (46% of the mean size) in rev-vdW-DF2, 0.50 (55%) in r²SCAN+rVV10, 0.35 (39%) in optB88-vdW and 0.16 (18%) in RPBE. On average rev-vdW-DF2 put the 7 from the gas 0.56 eV (77%) too low, the 5 splittings on the surface 0.29 eV (31%) too low and the 3 recombinations 0.28 eV (22%) too high. In rev-vdW-DF2, 29 differences between them of over 0.2 eV (0.87 on average) were 58% off, and 86% had the right sign. So rev-vdW-DF2 missed our pass mark (0.2 eV and 25%, with differences under 50% off and 85% right in sign). RPBE met it. Trends between faces are barely tested. No measured case had a halogen, a precursor or a large ligand, or was on Mo or a silicide.", "That check is of clean faces. Among spectators only two values were checked, water's binding among O on Ru and CO's barrier to burning among O on Rh (with 0.44 of a layer, against the measured 0.5), and the mean absolute error was 0.18 eV (20% of the mean size) in rev-vdW-DF2, 0.33 (37%) in r²SCAN+rVV10, 0.18 (21%) in optB88-vdW and 0.27 (30%) in RPBE. These are too few for a pass.", "A lower arrangement may exist. A fragment that is no step's reactant has seldom had such a start.", "Of 161 random states and tops on covered faces, a search twice as long from another seed found one lower by over 0.1 eV for 29 (18%), by 1.12 eV at most, and only a higher one for 25. It found one for 1 of the 2 that had none.", "In 14 random cases with no spin in the narrower cells, VASP's r²SCAN+rVV10 gave the saddles' heights over their two ends within 0.008 eV of this program's on average (1.0% of their mean size), and 0.04 eV at worst."], "outcome": "The top is a saddle that was converged on DFT's forces, with a negative curvature along its mode. DFT relaxations from its two sides gave the structures before and after it. Those could stop at 0.05 eV/Å, so either may be a shelf and no true minimum.", "top_above_the_reactants_eV": {"covered": {"rev-vdW-DF2": 0.73, "r²SCAN+rVV10": 0.7, "optB88-vdW": 0.8, "RPBE": 0.87, "range": "0.17 eV, 22% of their mean size (0.10 eV without RPBE)"}, "clean": {"rev-vdW-DF2": 0.35, "r²SCAN+rVV10": 0.23, "optB88-vdW": 0.45, "RPBE": 0.42}}, "top_above_the_free_molecule_eV": {"covered": {"rev-vdW-DF2": 0.39, "r²SCAN+rVV10": 0.36, "optB88-vdW": 0.39, "RPBE": 1.04, "range": "0.68 eV, 125% of their mean size (0.03 eV without RPBE)", "signs": "agree"}, "clean": {"rev-vdW-DF2": 0.04, "r²SCAN+rVV10": -0.1, "optB88-vdW": 0.06, "RPBE": 0.59}}, "top_above_the_products_eV": {"covered": {"rev-vdW-DF2": 1.99, "r²SCAN+rVV10": 1.93, "optB88-vdW": 2.29, "RPBE": 1.94, "range": "0.36 eV, 18% of their mean size (0.36 eV without RPBE)"}, "clean": {"rev-vdW-DF2": 1.7, "r²SCAN+rVV10": 1.9, "optB88-vdW": 1.74, "RPBE": 1.74}}, "reaction_energy_eV": {"covered": {"rev-vdW-DF2": -1.26, "r²SCAN+rVV10": -1.23, "optB88-vdW": -1.48, "RPBE": -1.07, "range": "0.41 eV, 33% of their mean size (0.25 eV without RPBE)", "signs": "agree"}, "clean": {"rev-vdW-DF2": -1.36, "r²SCAN+rVV10": -1.66, "optB88-vdW": -1.3, "RPBE": -1.32}}, "rise_of_the_top_from_the_clean_face_eV": {"rev-vdW-DF2": 0.35, "r²SCAN+rVV10": 0.45, "optB88-vdW": 0.32, "RPBE": 0.45, "range": "0.13 eV, 33% of their mean size (0.13 eV without RPBE)", "signs": "agree"}, "rates": {"about": "By transition-state theory, at kT/h over the highest in free energy of the top and the two sides, with no tunnelling, diffusion or count of equivalent paths. Where two fragments meet, a constant is per site, and is to be multiplied by both coverages. The adsorbate's atoms vibrate harmonically on a rigid slab, with imaginary modes and those under 50 cm⁻¹ raised to that, which understates the entropy of what is loosely bound. They leave out the layer's own vibrations and the entropy of its arrangements.", "°C": [200, 300, 400], "forward": {"rev-vdW-DF2_zero_point_change_to_the_top_eV": -0.06, "rev-vdW-DF2_prefactor_over_the_top_at_300_°C_per_s": "5.6e+11", "log10_rate_constant_per_s": {"rev-vdW-DF2": [4.6, 5.8, 6.7], "r²SCAN+rVV10": [5.0, 6.2, 7.0], "optB88-vdW": [3.8, 5.2, 6.2], "RPBE": [3.2, 4.7, 5.8], "range": [1.8, 1.5, 1.2], "range_without_RPBE": [1.2, 1.0, 0.8]}}, "backward": {"rev-vdW-DF2_zero_point_change_to_the_top_eV": -0.06, "rev-vdW-DF2_prefactor_over_the_top_at_300_°C_per_s": "6.5e+12", "log10_rate_constant_per_s": {"rev-vdW-DF2": [-7.8, -4.2, -1.6], "r²SCAN+rVV10": [-7.1, -3.6, -1.1], "optB88-vdW": [-10.9, -6.8, -3.8], "RPBE": [-7.2, -3.7, -1.2], "range": [3.8, 3.2, 2.7], "range_without_RPBE": [3.8, 3.2, 2.7]}}, "from_the_gas": {"about": "Of an ideal gas that is trapped at every collision, and then either leaves or takes this step, on 15 sites a nm².", "collisions_per_site_and_s_at_10_Pa": [12000.0, 11000.0, 10000.0], "log10_chance_per_collision": {"rev-vdW-DF2": [-7.0, -6.2, -5.6], "r²SCAN+rVV10": [-6.7, -6.0, -5.4], "optB88-vdW": [-7.0, -6.2, -5.6], "RPBE": [-14.0, -12.0, -10.5], "range": [7.3, 6.0, 5.1], "range_without_RPBE": [0.3, 0.2, 0.2]}}}, "in_rev-vdW-DF2": {"apart": {"SiH3CH3*": "no bond to the slab", "SiH2CH3*": "Si to 1 Si", "H*": "H to 1 Si"}, "along_the_path": {"before": {"eV_against_the_top_on_the_structures_mesh": -0.72, "parting_Si5–H7_Å": 1.5, "bonded": "no bond to the slab"}, "top": {"eV_against_the_top_on_the_structures_mesh": 0.0, "parting_Si5–H7_Å": 1.88, "bonded": "Si to 1 Si; H to 1 Si"}, "after": {"eV_against_the_top_on_the_structures_mesh": -0.6, "parting_Si5–H7_Å": 2.95, "bonded": "Si to 1 Si; H to 1 Si"}}, "at_the_top": {"bonds_to_the_slab_Å": {"Si5–Si(l)": [2.45], "H7–Si(l)": [1.65]}, "own_bonds_Å": {"C1–H2": 1.1, "C1–H3": 1.1, "C1–H4": 1.1, "C1–Si5": 1.89, "Si5–H6": 1.49, "Si5–H7": 1.88, "Si5–H8": 1.49}, "bader_charge_e": -0.21, "bader_charges_e": {"C1": -0.71, "H2": 0.03, "H3": 0.03, "H4": 0.03, "Si5": 2.28, "H6": -0.65, "H7": -0.57, "H8": -0.64}, "work_function_eV": {"the_layer_alone": 4.58, "with_it": 4.3}, "wavenumbers_cm-1": "208i 50 52 77 149 168 393 422 493 655 698 704 825 875 887 1219 1388 1398 1435 2148 2165 2926 3008 3025", "structure_Å": "C1 0.00 0.00 5.02; H2 0.16 0.11 6.11; H3 0.91 0.31 4.49; H4 -0.83 0.66 4.72; Si5 -0.40 -1.81 4.66; H6 -1.64 -2.21 5.38; H7 -0.90 -3.04 3.33; H8 0.74 -2.69 5.02; Si(l) -0.75 -1.82 2.24"}}, "notes": ["SiH3CH3* is taken as it lands from the gas, with no full bond from its Si to the slab. A form with one may be much lower, and may be the one in which it lands on another face.", "The two faces' tops are bound in unlike ways, so their difference includes a change of path.", "In RPBE the reactant lies above the free molecule at this structure, so barriers and rates from that state mean little there."], "doubts": ["Some of these results are doubtful; see the notes after them."], "notes_on_the_results": {"doubts": ["SiH2CH3* moves distant atoms of the slab or the layer by up to 0.87 Å, so its energy may include a change of the face itself.", "H* moves distant atoms of the slab or the layer by up to 0.87 Å, so its energy may include a change of the face itself.", "In rev-vdW-DF2 1 of 5 starts of H* didn't stay as they were. The lowest of those moved an atom of the surface by 1.7 Å, 0.22 eV below the given state, which may be short-lived.", "The top moves distant atoms of the slab or the layer by up to 0.6 Å, so its energy may include a change of the face itself."]}, "run_times": ["a search for a fragment's layers with the learned potential PET-MAD (124 atoms): 2,722 s on 16 vCPUs (AMD EPYC).", "anneals by molecular dynamics, and relaxations with a learned potential, and not DFT (121 atoms): 119 s on one shared H100.", "relaxations with a learned potential, and not DFT (121 atoms): 1 s on one shared H100.", "rev-vdW-DF2 relaxation of a slab in our DFT code, 5 runs (121 atoms): 138 to 180 s each on 16 vCPUs (AMD EPYC).", "rev-vdW-DF2 single point on a slab in our DFT code, with a search for lower electronic states, 4 runs (121 to 129 atoms): 43 to 686 s each on 16 vCPUs (AMD EPYC, Intel Xeon).", "a search for a fragment's poses with the learned potential PET-MAD (129 atoms): 315 s on 16 vCPUs (AMD EPYC).", "a search for a step's saddles with the learned potential PET-MAD (129 atoms): 1,113 s on 16 vCPUs (Intel Xeon).", "rev-vdW-DF2 search for a saddle and its ends in our DFT code, with the learned potential PET-MAD choosing the steps (129 atoms): 2,048 s on 16 vCPUs (Intel Xeon).", "r²SCAN+rVV10 single point on a slab in our DFT code, with a search for lower electronic states, 2 runs (121 to 129 atoms): 398 to 596 s each on 16 vCPUs (Intel Xeon).", "optB88-vdW single point on a slab in our DFT code, with a search for lower electronic states, 2 runs (121 to 129 atoms): 41 to 64 s each on 16 vCPUs (AMD EPYC).", "RPBE single point on a slab in our DFT code, with a search for lower electronic states, 2 runs (121 to 129 atoms): 62 to 197 s each on 16 vCPUs (Intel Xeon).", "rev-vdW-DF2 force constants of an adsorbate by finite differences in our DFT code, 2 runs (129 atoms): 528 to 560 s each on 16 vCPUs (AMD EPYC)."]}